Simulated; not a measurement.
{"formula": "MgAl2S4", "space_group": "R-3m", "property": "surface energy and band edges", "of": {"face": "(0 0 0 1)", "termination": "S, with Al at 0.95 Å beneath it as cut"}, "method": {"name": "r²SCAN+rVV10 on a slab, with HSE06 for the band edges that are marked so", "program": "dft", "known_error": "In our tests on ten faces, ionisation energies were on average 0.4 eV off in HSE06 and 0.8 in r²SCAN, and up to 1.1 and 1.7 too low (MgO), and seven faces' affinities 0.3 and 0.4 eV off on average, and up to 0.9 and 1.2; the surface energy is untested."}, "notes": ["Layers, chains or molecules can stay where the learned potential left them, with forces under the limit, so the outer atoms' moves are unsure.", "The cut breaks no bond between nearest neighbours.", "The slab is bare and stoichiometric. A learned potential (PET-OMat) chose its cut and starting positions, from which r²SCAN+rVV10 relaxed it, with its middle held. A reconstruction may have been missed.", "The remaining notes are on the crystal's structure and ground state.", "The gap in r²SCAN+rVV10 is typically 20 to 30% too narrow, by our tests."], "values": {"surface_energy_J_per_m2": 0.12, "cleavage_energy_meV_per_A2": 15.3, "ionisation_energy_eV": 5.61, "electron_affinity_eV": 3.15, "ionisation_energy_hse06_eV": 5.95, "electron_affinity_hse06_eV": 2.97, "gap_at_face_eV": 2.45, "tensile_surface_stress_averaged_over_directions_N_per_m": 0.1, "outer_atoms_move_out_from_slab_middle_A": {"S": 0.01}}, "structure": {"cell": {"a": 3.685, "c": 36.643}, "sites": [["Mg", "3a", 0, 0, 0], ["Al", "6c", 0, 0, 0.2369], ["S", "6c", 0, 0, 0.1224], ["S", "6c", 0, 0, 0.2957]], "relaxed_in": "r²SCAN+rVV10", "starting_structure": "a calculated one from the Materials Project", "slab": {"atoms": 14, "thickness_A": 24.4, "surface_cell": {"a": 3.69, "b": 3.69, "gamma": 120.0}}}, "ground_state": {"method": "r²SCAN+rVV10", "program": "dft", "energy_above_hull_meV_per_atom": 38, "magnetic_order": "none"}, "notes_on_the_results": {"notes": ["The remaining notes are on the crystal's structure and ground state.", "The crystal lies 38 meV per atom above another structure of this formula, a measured one (COD 1536643) in space group Pnma."]}, "run_times": {"this_property": ["The learned potential PET-OMat, first guess at the structure, which DFT may not use (7 atoms): 13 s on 4 vCPUs (AMD EPYC).", "The learned potential PET-OMat, screening and relaxations of candidate slabs (at most 128 atoms, 15 faces): 3.0 min on 16 vCPUs (AMD EPYC).", "r²SCAN+rVV10 relaxation in a fixed cell, 2 runs (25 k-points, cell with vacuum): 8 s (7 atoms, 3 steps) and 13 s (14 atoms, 2 steps) on 4 vCPUs (Intel Xeon).", "r²SCAN+rVV10 single point, 4 runs: from 7 s (7 atoms, 16 k-points, cell with vacuum) to 9 s (14 atoms, 36 k-points, cell with vacuum) on 4 vCPUs (Intel Xeon), summing to 33 s.", "r²SCAN+rVV10 single point with band energies, 3 runs: from 5 s (7 atoms, 100 k-points, bands at 1 k-point) to 9 s (14 atoms, 36 k-points, bands at 16 k-points, cell with vacuum) on 4 vCPUs, summing to 20 s.", "HSE06 single point with band energies (7 atoms, 100 k-points, bands at 2 k-points): 10 s on 16 vCPUs (AMD EPYC).", "HSE06 single point (7 atoms, 16 k-points, cell with vacuum): 4 s on 16 vCPUs (AMD EPYC).", "Together these used 58 vCPU-minutes."]}}